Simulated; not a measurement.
{"formula": "AgIn5Te4Se4", "space_group": "P-42m", "property": "band gap", "method": {"name": "HSE06, without phonons or spin–orbit coupling, but for the values that name the coupling", "program": "dft", "known_error": "In our tests on 80 compounds of Cu or Ag, HSE06 missed the measured gap by 0.35 eV on average, and was usually too narrow."}, "notes": ["The change that spin–orbit coupling makes to the gap is from HSE06 made self-consistent with it."], "structure": {"cell": {"a": 6.08, "c": 11.983}, "sites": [["Ag", "1a", 0, 0, 0], ["In", "1b", 0.5, 0.5, 0.5], ["In", "4m", 0, 0.5, 0.2634], ["Te", "4n", 0.2735, 0.2735, 0.1215], ["Se", "4n", 0.2318, 0.2318, 0.6023]], "relaxed_in": "r²SCAN+rVV10", "starting_structure": "a calculated one, made by putting other elements into a structure from the Materials Project or the Crystallography Open Database and relaxing it with the learned potential PET-OMat"}, "values": {"band_gap_eV": 0.72, "gap_type": "indirect", "valence_top_at": "A", "conduction_bottom_at": "Γ", "least_direct_gap_eV": 0.88, "least_direct_gap_at": "Γ", "band_gap_with_spin_orbit_eV": 0.72, "gap_type_with_spin_orbit": "direct, or nearly so", "least_direct_gap_with_spin_orbit_eV": 0.72}, "ground_state": {"method": "r²SCAN+rVV10", "program": "dft", "energy_above_hull_meV_per_atom": 11, "band_gap_eV": 0.33, "band_gap_with_spin_orbit_eV": 0.34, "magnetic_order": "none"}, "notes_on_the_results": {"notes": ["The coupling changes the ground state's gap by at most a third, and on average narrows its direct gaps by under a third of the least one, so the bands are taken not to be inverted by it."]}, "run_times": {"this_property": ["HSE06 single point with band energies, 3 runs (14 atoms): from 43 s (8 k-points, bands at 4 k-points) to 90 s (75 k-points, bands at 5 k-points) on 16 vCPUs (AMD EPYC), summing to 3.5 min.", "HSE06 single point, 3 runs (14 atoms): from 40 s (8 k-points) to 3.1 min (75 k-points) on 16 vCPUs (AMD EPYC), summing to 6.3 min.", "HSE06+SOC single point (14 atoms, 32 k-points): 2.7 min on 32 vCPUs (AMD EPYC).", "Together these used 4.0 vCPU-hours."]}}